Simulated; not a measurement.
{"formula": "LaZrIr2Al", "space_group": "I-4m2", "property": "relaxed structure and formation energy", "method": {"name": "r²SCAN", "program": "dft", "known_error": "On alloys and other crystals with few anions or none in our tests, it missed measured formation enthalpies by 0.05 eV per atom and volumes by 1.5% on average. Its competing phases and elements may have used any of our builds. Put on one zero, their energies agreed within 0.13 meV per atom in nine of ten, but about one magnetic run in fifty ended in another state."}, "notes": ["A learned potential took the relaxation's first steps, and DFT finished it. No distortion of lower symmetry was looked for, except any that an order of spins or orbitals brings, so the crystal may be unstable against one.", "The values with spin–orbit coupling rest on a further run, with no atom moved. All the others leave it out.", "The hull is built from a list of measured and predicted phases of these elements, in the same method. Most of those were relaxed by a learned potential and then loosely by DFT, which in a few left the potential's cell as it was.", "In our tests the cohesive energies of 22 transition metals missed by 0.4 eV per atom on average, and a compound carries its elements' errors in proportion.", "The states at the Fermi level are averaged over about 0.1 eV.", "Our list of phases has no other structure of this formula, so none was compared."], "values": {"formation_energy_eV_per_atom": -0.922, "energy_above_hull_meV_per_atom": 19, "cohesive_energy_eV_per_atom": 6.41, "band_gap_eV": 0.0, "states_at_fermi_level_per_eV_per_atom": 0.73, "unenhanced_sommerfeld_coefficient_mJ_per_K2_per_mol_of_atoms": 1.73, "density_g_per_cm3": 10.24, "volume_Å3_per_atom": 20.8, "magnetic_order": "none", "formation_energy_with_spin_orbit_eV_per_atom": -0.917, "band_gap_with_spin_orbit_eV": 0.0, "states_at_fermi_level_with_spin_orbit_per_eV_per_atom": 0.74, "dimensions_of_bonding": 3, "is_polar": false, "nearest_neighbours_Å": {"Ir–Al": 2.65, "Zr–Ir": 2.65, "La–Ir": 3.26}, "neighbours": {"La": "8 Ir at 3.26 Å, 4 Zr at 3.61 Å and 4 Al at 3.61 Å", "Zr": "4 Ir at 2.65 Å, 4 Al at 2.98 Å and 4 La at 3.61 Å [distorted cuboctahedron]", "Ir": "2 Zr at 2.65 Å, 2 Al at 2.65 Å, 1 Ir at 2.65 Å and 4 La at 3.26 Å", "Al": "4 Ir at 2.65 Å, 4 Zr at 2.98 Å and 4 La at 3.61 Å [distorted cuboctahedron]"}, "lowest_mixture_of_other_formulas": [{"formula": "La2Ir2Al", "space_group": "C2/c", "share_of_atoms": 0.5, "formation_energy_eV_per_atom": -0.878, "structure_is_from": "Alexandria"}, {"formula": "ZrIrAl", "space_group": "Pnma", "share_of_atoms": 0.3, "formation_energy_eV_per_atom": -1.024, "structure_is_from": "Alexandria"}, {"formula": "ZrIr", "space_group": "Cmcm", "share_of_atoms": 0.2, "formation_energy_eV_per_atom": -0.972, "structure_is_from": "the Materials Project"}], "energy_above_that_mixture_meV_per_atom": 19}, "structure": {"cell": {"a": 4.213, "c": 11.717}, "sites": [["La", "2a", 0, 0, 0], ["Zr", "2c", 0, 0.5, 0.25], ["Ir", "4e", 0, 0, 0.3867], ["Al", "2d", 0, 0.5, 0.75]], "relaxed_in": "r²SCAN", "before_relaxation": {"source": "a calculated one from the Alexandria database", "space_group": "I-4m2", "cell": {"a": 4.213, "c": 11.85}, "sites": [["La", "2a", 0, 0, 0], ["Zr", "2c", 0, 0.5, 0.25], ["Ir", "4e", 0, 0, 0.3876], ["Al", "2d", 0, 0.5, 0.75]]}}, "notes_on_the_results": {"notes": ["The formation energy is relative to double hcp La, ω-Zr (lower in r²SCAN than its usual form), fcc Ir and fcc Al.", "The relaxed crystal is itself among the listed phases, one from Alexandria.", "No lower state came from starting with parallel spins."]}, "run_times": {"relaxation_and_ground_state": ["The learned potential PET-MAD, first guess at the structure, which DFT may not use (5 atoms): 9 s on 4 vCPUs (Intel Xeon).", "r²SCAN single point, 5 runs (5 atoms): from 6 s (288 k-points, light settings) to 12 s (288 k-points, spin-polarised, light settings) on 4 vCPUs (AMD EPYC), summing to 49 s.", "r²SCAN relaxation (5 atoms, 400 k-points, 5 steps): 16 s on 4 vCPUs (AMD EPYC).", "r²SCAN single point with band energies (5 atoms, 512 k-points, bands at 184 k-points): 20 s on 4 vCPUs (AMD EPYC).", "r²SCAN single point with density of states (5 atoms, 243 k-points, 1,944-point k-mesh for the density of states): 15 s on 4 vCPUs (AMD EPYC).", "r²SCAN+SOC single point with density of states (5 atoms, 243 k-points, 1,944-point k-mesh for the density of states): 16 s on 16 vCPUs (AMD EPYC).", "Together these used 12 vCPU-minutes."]}}